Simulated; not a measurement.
{"formula": "CuHgPtO4", "space_group": "Imma", "property": "band gap", "method": {"name": "HSE06, without phonons or spin–orbit coupling, but for the values that name the coupling", "program": "dft", "known_error": "In our tests on nine magnetic oxides of copper, HSE06's gap was always wider than the measured one, by 1.4 eV on average."}, "notes": ["Whether the gap is direct is judged in the zone of the magnetic cell, which is twice as large as the crystal's primitive cell and folds its bands.", "That is with the moments along c, and is only an estimate, since a magnet's band edges may be other states in the two methods.", "The remaining notes are on the crystal's structure and ground state.", "r²SCAN binds monovalent Cu in oxides too weakly against divalent Cu and the metal, by about 0.1 eV for each Cu atom in our test against measurement. So it makes Cu₂O unstable against CuO and Cu, though the real one is stable.", "r²SCAN can choose the wrong magnetic order, or give one to a crystal that really has none."], "structure": {"cell": {"a": 5.716, "b": 6.264, "c": 9.787}, "sites": [["Cu", "4c", 0.25, 0.25, 0.25], ["Hg", "4e", 0, 0.25, 0.667], ["Pt", "4a", 0, 0, 0], ["O", "8h", 0, 0.0452, 0.2042], ["O", "8i", 0.2241, 0.25, 0.9967]], "relaxed_in": "r²SCAN", "starting_structure": "a calculated one from the Alexandria database"}, "values": {"band_gap_eV": 1.89, "gap_type": "indirect", "least_direct_gap_eV": 2.07, "band_gap_with_spin_orbit_eV": 1.87, "sizes_of_the_largest_moments_within_atomic_spheres_μB": {"Cu": 0.73, "O": 0.12}}, "ground_state": {"method": "r²SCAN", "program": "dft", "energy_above_hull_meV_per_atom": 4, "band_gap_eV": 0.62, "band_gap_with_spin_orbit_eV": 0.6, "magnetic_order": "antiferromagnetic"}, "notes_on_the_results": {"notes": ["The gap with spin–orbit coupling is HSE06's, less the 0.02 eV that the coupling takes from the gap in r²SCAN on this structure."]}, "run_times": {"this_property": ["HSE06 single point with band energies (28 atoms, 30 k-points, bands at 7 k-points, spin-polarised): 5.7 min on 16 vCPUs (Intel Xeon)."]}}